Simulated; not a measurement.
{"formula": "IrAl", "space_group": "Pm-3m", "property": "relaxed structure and ground state", "method": {"name": "B3LYP", "program": "dft", "in_general": "The crystal is relaxed with density functional theory in a plane-wave PAW code, using B3LYP, a hybrid functional that was fitted to molecules, with a fifth of exact exchange, with spin. DFT starts from a learned potential's guess (PET-MAD or PET-OMat) where that lies near the starting structure, and from the starting structure too where the guess goes far. A few collinear magnetic orders are tried wherever a moment survives, and the relaxation keeps the starting symmetry unless such an order lowers it. All this is at 0 K, for perfectly ordered crystals, without zero-point energy, spin–orbit coupling, a Hubbard U or long-range dispersion forces. Here r²SCAN relaxes each crystal first and searches its magnetic orders. B3LYP then relaxes it again on a coarser k-mesh, and its energy is corrected to the usual mesh by the change that r²SCAN shows between the two. In HSE06, where we tested it, that leaves an error of about 2 meV per atom in an insulator, and up to 20 in a metal. Where both functionals give a crystal no moments and a gap of over 0.15 eV, and r²SCAN shows that the coarser mesh displaces its structure, that is corrected in the same way."}, "notes": ["B3LYP began from r²SCAN's result, and ran on a coarser k-mesh. Its energy is corrected to the usual mesh by the change that r²SCAN shows between the two, which in a metal leaves it uncertain by 5 to 20 meV per atom."], "structure": {"cell": {"a": 3.017}, "sites": [["Ir", "1a", 0, 0, 0], ["Al", "1b", 0.5, 0.5, 0.5]], "relaxed_in": "B3LYP", "starting_structure": "a calculated one from the Open Quantum Materials Database", "before_relaxation": {"space_group": "Pm-3m", "cell": {"a": 2.998}, "sites": [["Ir", "1a", 0, 0, 0], ["Al", "1b", 0.5, 0.5, 0.5]]}}, "values": {"volume_Å3_per_atom": 13.73, "density_g_per_cm3": 13.26, "formation_energy_eV_per_atom": -1.207, "band_gap_eV": 0.0, "magnetic_order": "none"}, "notes_on_the_results": {"notes": ["Relaxed IrAl: space group Pm-3m, 2 atoms in the primitive cell, 13.73 Å³ per atom, 13.26 g/cm³", "Neighbours: Ir has 8 Al at 2.61 Å and 6 Ir at 3.02 Å. Al has 8 Ir at 2.61 Å and 6 Al at 3.02 Å.", "Formation energy: −1.207 eV per atom, from fcc Ir (space group Fm-3m) and fcc Al (space group Fm-3m).", "Magnetism: no moments. No lower state with moments came from a search in r²SCAN, or from a start with high spins in B3LYP.", "r²SCAN had relaxed the crystal to 13.40 Å³ per atom.", "Band gap (B3LYP): none, so it is a metal."]}, "run_times": {"this_calculation": ["The learned potential PET-MAD, first guess at the structure, which DFT may not use (2 atoms): 12 s on 4 vCPUs (AMD EPYC).", "r²SCAN single point, 6 runs (2 atoms): from 4 s (1,458 k-points) to 12 s (2,048 k-points, spin-polarised, light settings) on 4 vCPUs, summing to 52 s.", "r²SCAN relaxation, 2 runs (2 atoms, 5 steps): 6 s (3,456 k-points) and 24 s (8,788 k-points) on 4 vCPUs (Intel Xeon).", "B3LYP single point, 3 runs (2 atoms, 1,458 k-points): from 2.6 min to 5.4 min (spin-polarised) on 16 vCPUs, summing to 11 min.", "B3LYP single point, with its SCF unconverged (2 atoms, 1,458 k-points, spin-polarised): 7.2 min on 16 vCPUs (Intel Xeon).", "B3LYP relaxation (2 atoms, 1,458 k-points, 4 steps): 69 s on 16 vCPUs (Intel Xeon).", "Together these used 5.3 vCPU-hours."]}}